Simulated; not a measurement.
{"material": "amorphous Zr₀.₆Ta₀.₄O₂.₂ on GaN", "family": "amorphous insulators on GaN and silicon carbide", "design": {"channel": "GaN", "host": "Zr", "guest": "Ta", "share": 0.4, "nitrogen": 0}, "what": "one periodic stack of amorphous Zr₀.₆Ta₀.₄O₂.₂ and GaN(0001), with two interfaces", "formula": "Ga120Ta12Zr18H18N120O75", "method": "Quenched from the melt with the learned potential PET-MAD, and partly relaxed in r²SCAN with the channel's inner planes held. The barriers use this stack's line-up, HSE06 edges for the channel, and dielectric-dependent PBE0 edges for the vibrating glass. The channel is two mirrored halves, whose backs are capped with hydrogen and face each other across a gap.", "check_against_measurements": {"summary": "Barriers for holes were compared with 18 photoemission values from three groups, mostly of simple oxides on GaN. A change of insulator within one group's values was 0.63 eV off, against 1.03 eV for predicting no change, but among the metal oxides alone it was hardly better than predicting no change. Barriers for electrons failed the same check (1.6 eV off, no better than no change), and oxynitrides, the interface's own dipole and the other properties are unchecked.", "properties": {"barrier for holes": {"bar": "missed, with an error in a change of 0.63 eV, where 0.5 was allowed and predicting no change gives 1.03", "least_change_taken_as_resolved": "0.65 eV"}}, "failed": {"barrier for electrons": "an error in a change of 1.63 eV, against a bar of 0.50 and 1.60 for predicting no change"}}, "known_limit": "Against 12 measured cases on GaN and SiC, ten of this method's conduction edges were within about 0.8 eV, as often high as low. MgO's was about 3 eV too low, and that of an oxide of Al and Ti 1.5 eV too high. So a change in the barrier for electrons between insulators was no better than predicting none.", "caveats": ["By our own rule, a cell is partly crystallised if its cations' strongest Bragg peak is over half a perfect crystal's. Glassy ones have 0.15 to 0.4 of it, and some lie between.", "The hybrid's gaps of these glasses can miss those of real films by about 2 eV either way. Silica's is 9.9 eV against a measured 8.9 (Afanas'ev and Stesmans, 2000), and MgO's barriers on GaN are 2.3 eV for holes and 0.1 for electrons, against a measured 1.2 and 2.8 (Supardan and colleagues, 2019)."], "against_photoemission": "This very pair wasn't compared. In the check's ZrO₂ on GaN, the insulator's conduction edge over the channel's valence edge is 0.32 eV below one group's measured value, and the barrier for holes is 0.75 eV above one group's measured value. This design may miss by another amount.", "quench_ps": 13.8, "partly_crystallised": false, "strongest_bragg_peak_of_the_cations": 0.256, "barriers_ev": {"electrons": 1.328, "holes": 1.005}, "r2scan_gap_at_one_k_point_ev": 2.354, "largest_force_left_ev_angstrom": 0.084, "structure_from_learned_potential": {"lattice_angstrom": [[9.567, 5.524, 0.0], [-9.567, 5.524, 0.0], [0.0, 0.0, 43.882]], "sites_fractional": [["Ga", 0.0041, 0.4995, 0.6393], ["Ga", 0.1703, 0.8298, 0.6396], ["Ga", 0.9945, 0.9888, 0.6399], ["Ga", 0.1651, 0.328, 0.6383], ["Ga", 0.3359, 0.6674, 0.638], ["Ga", 0.3314, 0.1618, 0.6373], ["Ga", 0.4974, 0.4959, 0.6398], ["Ga", 0.6642, 0.8279, 0.6397], ["Ga", 0.5032, 0.0017, 0.6391], ["Ga", 0.6711, 0.3322, 0.6398], ["Ga", 0.8316, 0.6617, 0.6376], ["Ga", 0.835, 0.1627, 0.6408], ["N", 0.1691, 0.6639, 0.6241], ["N", 0.3354, 0.9979, 0.6242], ["N", 0.1602, 0.1571, 0.6244], ["N", 0.3326, 0.4976, 0.6245], ["N", 0.5033, 0.8351, 0.6245], ["N", 0.5028, 0.3323, 0.6255], ["N", 0.6637, 0.6619, 0.6246], ["N", 0.831, 0.9948, 0.6254], ["N", 0.67, 0.1663, 0.6249], ["N", 0.8354, 0.4973, 0.6243], ["N", 0.0021, 0.827, 0.6247], ["N", 0.999, 0.33, 0.6254], ["Ga", 0.1668, 0.6663, 0.5801], ["Ga", 0.3337, 0.9993, 0.5801], ["Ga", 0.1652, 0.1649, 0.5801], ["Ga", 0.3334, 0.4999, 0.5802], ["Ga", 0.5009, 0.834, 0.5801], ["Ga", 0.5012, 0.3338, 0.5805], ["Ga", 0.6659, 0.6661, 0.5801], ["Ga", 0.833, 0.9995, 0.5807], ["Ga", 0.6673, 0.1667, 0.5805], ["Ga", 0.8336, 0.4994, 0.5801], ["Ga", 0.0008, 0.8328, 0.5803], ["Ga", 0.9994, 0.3328, 0.5806], ["N", 0.0, 0.5, 0.5656], ["N", 0.1667, 0.8333, 0.5656], ["N", 0.0, 0.0, 0.5656], ["N", 0.1667, 0.3333, 0.5656], ["N", 0.3333, 0.6667, 0.5656], ["N", 0.3333, 0.1667, 0.5656], ["N", 0.5, 0.5, 0.5656], ["N", 0.6667, 0.8333, 0.5656], ["N", 0.5, 0.0, 0.5656], ["N", 0.6667, 0.3333, 0.5656], ["N", 0.8333, 0.6667, 0.5656], ["N", 0.8333, 0.1667, 0.5656], ["Ga", 0.0, 0.5, 0.521], ["Ga", 0.1667, 0.8333, 0.521], ["Ga", 0.0, 0.0, 0.521], ["Ga", 0.1667, 0.3333, 0.521], ["Ga", 0.3333, 0.6667, 0.521], ["Ga", 0.3333, 0.1667, 0.521], ["Ga", 0.5, 0.5, 0.521], ["Ga", 0.6667, 0.8333, 0.521], ["Ga", 0.5, 0.0, 0.521], ["Ga", 0.6667, 0.3333, 0.521], ["Ga", 0.8333, 0.6667, 0.521], ["Ga", 0.8333, 0.1667, 0.521], ["N", 0.1667, 0.6667, 0.5064], ["N", 0.3333, 1.0, 0.5064], ["N", 0.1667, 0.1667, 0.5064], ["N", 0.3333, 0.5, 0.5064], ["N", 0.5, 0.8333, 0.5064], ["N", 0.5, 0.3333, 0.5064], ["N", 0.6667, 0.6667, 0.5064], ["N", 0.8333, 1.0, 0.5064], ["N", 0.6667, 0.1667, 0.5064], ["N", 0.8333, 0.5, 0.5064], ["N", 0.0, 0.8333, 0.5064], ["N", 1.0, 0.3333, 0.5064], ["Ga", 0.1667, 0.6667, 0.4618], ["Ga", 0.3333, 1.0, 0.4618], ["Ga", 0.1667, 0.1667, 0.4618], ["Ga", 0.3333, 0.5, 0.4618], ["Ga", 0.5, 0.8333, 0.4618], ["Ga", 0.5, 0.3333, 0.4618], ["Ga", 0.6667, 0.6667, 0.4618], ["Ga", 0.8333, 1.0, 0.4618], ["Ga", 0.6667, 0.1667, 0.4618], ["Ga", 0.8333, 0.5, 0.4618], ["Ga", 0.0, 0.8333, 0.4618], ["Ga", 1.0, 0.3333, 0.4618], ["N", 0.0, 0.5, 0.4472], ["N", 0.1667, 0.8333, 0.4472], ["N", 0.0, 0.0, 0.4472], ["N", 0.1667, 0.3333, 0.4472], ["N", 0.3333, 0.6667, 0.4472], ["N", 0.3333, 0.1667, 0.4472], ["N", 0.5, 0.5, 0.4472], ["N", 0.6667, 0.8333, 0.4472], ["N", 0.5, 0.0, 0.4472], ["N", 0.6667, 0.3333, 0.4472], ["N", 0.8333, 0.6667, 0.4472], ["N", 0.8333, 0.1667, 0.4472], ["Ga", 0.0, 0.5, 0.4026], ["Ga", 0.1667, 0.8333, 0.4026], ["Ga", 0.0, 0.0, 0.4026], ["Ga", 0.1667, 0.3333, 0.4026], ["Ga", 0.3333, 0.6667, 0.4026], ["Ga", 0.3333, 0.1667, 0.4026], ["Ga", 0.5, 0.5, 0.4026], ["Ga", 0.6667, 0.8333, 0.4026], ["Ga", 0.5, 0.0, 0.4026], ["Ga", 0.6667, 0.3333, 0.4026], ["Ga", 0.8333, 0.6667, 0.4026], ["Ga", 0.8333, 0.1667, 0.4026], ["N", 0.1667, 0.6667, 0.3881], ["N", 0.3333, 1.0, 0.3881], ["N", 0.1667, 0.1667, 0.3881], ["N", 0.3333, 0.5, 0.3881], ["N", 0.5, 0.8333, 0.3881], ["N", 0.5, 0.3333, 0.3881], ["N", 0.6667, 0.6667, 0.3881], ["N", 0.8333, 1.0, 0.3881], ["N", 0.6667, 0.1667, 0.3881], ["N", 0.8333, 0.5, 0.3881], ["N", 0.0, 0.8333, 0.3881], ["N", 1.0, 0.3333, 0.3881], ["H", 0.3333, 1.0, 0.3648], ["H", 0.1667, 0.1667, 0.3648], ["H", 0.3333, 0.5, 0.3648], ["H", 0.5, 0.8333, 0.3648], ["H", 0.6667, 0.6667, 0.3648], ["H", 0.6667, 0.1667, 0.3648], ["H", 0.8333, 0.5, 0.3648], ["H", 0.0, 0.8333, 0.3648], ["H", 1.0, 0.3333, 0.3648], ["Ga", 0.0015, 0.5067, 0.0044], ["Ga", 0.1684, 0.8399, 0.0017], ["Ga", 0.0006, 0.0085, 0.9996], ["Ga", 0.1693, 0.3425, 0.0001], ["Ga", 0.3383, 0.6727, 0.0027], ["Ga", 0.3353, 0.1716, 0.0003], ["Ga", 0.505, 0.5069, 0.9989], ["Ga", 0.6636, 0.8348, 0.9991], ["Ga", 0.4975, 0.0016, 0.0], ["Ga", 0.6717, 0.3388, 0.997], ["Ga", 0.836, 0.6719, 0.0031], ["Ga", 0.8338, 0.1762, 0.9977], ["N", 0.1716, 0.675, 0.0162], ["N", 0.3339, 0.0053, 0.0161], ["N", 0.1669, 0.1735, 0.0139], ["N", 0.3377, 0.503, 0.0151], ["N", 0.5027, 0.8392, 0.0157], ["N", 0.506, 0.3398, 0.013], ["N", 0.6687, 0.6723, 0.0153], ["N", 0.8315, 0.0063, 0.0123], ["N", 0.667, 0.1718, 0.0129], ["N", 0.8315, 0.5021, 0.0156], ["N", 0.0011, 0.8423, 0.0153], ["N", 0.9999, 0.3363, 0.0152], ["Ga", 0.168, 0.6685, 0.0601], ["Ga", 0.3338, 0.0008, 0.0596], ["Ga", 0.1669, 0.1674, 0.0588], ["Ga", 0.3342, 0.4997, 0.0593], ["Ga", 0.5009, 0.8346, 0.0595], ["Ga", 0.5016, 0.3346, 0.0582], ["Ga", 0.6661, 0.6673, 0.0593], ["Ga", 0.8327, 0.0008, 0.0581], ["Ga", 0.667, 0.1678, 0.0581], ["Ga", 0.8318, 0.4992, 0.0597], ["Ga", 0.0006, 0.835, 0.0596], ["Ga", 0.9997, 0.3324, 0.0594], ["N", 0.0, 0.5, 0.0738], ["N", 0.1667, 0.8333, 0.0738], ["N", 0.0, 0.0, 0.0738], ["N", 0.1667, 0.3333, 0.0738], ["N", 0.3333, 0.6667, 0.0738], ["N", 0.3333, 0.1667, 0.0738], ["N", 0.5, 0.5, 0.0738], ["N", 0.6667, 0.8333, 0.0738], ["N", 0.5, 0.0, 0.0738], ["N", 0.6667, 0.3333, 0.0738], ["N", 0.8333, 0.6667, 0.0738], ["N", 0.8333, 0.1667, 0.0738], ["Ga", 0.0, 0.5, 0.1184], ["Ga", 0.1667, 0.8333, 0.1184], ["Ga", 0.0, 0.0, 0.1184], ["Ga", 0.1667, 0.3333, 0.1184], ["Ga", 0.3333, 0.6667, 0.1184], ["Ga", 0.3333, 0.1667, 0.1184], ["Ga", 0.5, 0.5, 0.1184], ["Ga", 0.6667, 0.8333, 0.1184], ["Ga", 0.5, 0.0, 0.1184], ["Ga", 0.6667, 0.3333, 0.1184], ["Ga", 0.8333, 0.6667, 0.1184], ["Ga", 0.8333, 0.1667, 0.1184], ["N", 0.1667, 0.6667, 0.133], ["N", 0.3333, 1.0, 0.133], ["N", 0.1667, 0.1667, 0.133], ["N", 0.3333, 0.5, 0.133], ["N", 0.5, 0.8333, 0.133], ["N", 0.5, 0.3333, 0.133], ["N", 0.6667, 0.6667, 0.133], ["N", 0.8333, 1.0, 0.133], ["N", 0.6667, 0.1667, 0.133], ["N", 0.8333, 0.5, 0.133], ["N", 0.0, 0.8333, 0.133], ["N", 1.0, 0.3333, 0.133], ["Ga", 0.1667, 0.6667, 0.1776], ["Ga", 0.3333, 1.0, 0.1776], ["Ga", 0.1667, 0.1667, 0.1776], ["Ga", 0.3333, 0.5, 0.1776], ["Ga", 0.5, 0.8333, 0.1776], ["Ga", 0.5, 0.3333, 0.1776], ["Ga", 0.6667, 0.6667, 0.1776], ["Ga", 0.8333, 1.0, 0.1776], ["Ga", 0.6667, 0.1667, 0.1776], ["Ga", 0.8333, 0.5, 0.1776], ["Ga", 0.0, 0.8333, 0.1776], ["Ga", 1.0, 0.3333, 0.1776], ["N", 0.0, 0.5, 0.1921], ["N", 0.1667, 0.8333, 0.1921], ["N", 0.0, 0.0, 0.1921], ["N", 0.1667, 0.3333, 0.1921], ["N", 0.3333, 0.6667, 0.1921], ["N", 0.3333, 0.1667, 0.1921], ["N", 0.5, 0.5, 0.1921], ["N", 0.6667, 0.8333, 0.1921], ["N", 0.5, 0.0, 0.1921], ["N", 0.6667, 0.3333, 0.1921], ["N", 0.8333, 0.6667, 0.1921], ["N", 0.8333, 0.1667, 0.1921], ["Ga", 0.0, 0.5, 0.2367], ["Ga", 0.1667, 0.8333, 0.2367], ["Ga", 0.0, 0.0, 0.2367], ["Ga", 0.1667, 0.3333, 0.2367], ["Ga", 0.3333, 0.6667, 0.2367], ["Ga", 0.3333, 0.1667, 0.2367], ["Ga", 0.5, 0.5, 0.2367], ["Ga", 0.6667, 0.8333, 0.2367], ["Ga", 0.5, 0.0, 0.2367], ["Ga", 0.6667, 0.3333, 0.2367], ["Ga", 0.8333, 0.6667, 0.2367], ["Ga", 0.8333, 0.1667, 0.2367], ["N", 0.1667, 0.6667, 0.2513], ["N", 0.3333, 1.0, 0.2513], ["N", 0.1667, 0.1667, 0.2513], ["N", 0.3333, 0.5, 0.2513], ["N", 0.5, 0.8333, 0.2513], ["N", 0.5, 0.3333, 0.2513], ["N", 0.6667, 0.6667, 0.2513], ["N", 0.8333, 1.0, 0.2513], ["N", 0.6667, 0.1667, 0.2513], ["N", 0.8333, 0.5, 0.2513], ["N", 0.0, 0.8333, 0.2513], ["N", 1.0, 0.3333, 0.2513], ["H", 0.3333, 1.0, 0.2746], ["H", 0.1667, 0.1667, 0.2746], ["H", 0.3333, 0.5, 0.2746], ["H", 0.5, 0.8333, 0.2746], ["H", 0.6667, 0.6667, 0.2746], ["H", 0.6667, 0.1667, 0.2746], ["H", 0.8333, 0.5, 0.2746], ["H", 0.0, 0.8333, 0.2746], ["H", 1.0, 0.3333, 0.2746], ["O", 0.8163, 0.1917, 0.8091], ["O", 0.1539, 0.3635, 0.9581], ["O", 0.3239, 0.4656, 0.7294], ["Zr", 0.8664, 0.5165, 0.7057], ["O", 0.5765, 0.6601, 0.8359], ["O", 0.8083, 0.7502, 0.7927], ["O", 0.5445, 0.0468, 0.739], ["O", 0.1562, 0.8623, 0.9601], ["O", 0.4627, 0.4855, 0.6829], ["O", 0.4128, 0.1056, 0.8437], ["O", 0.3542, 0.5405, 0.7899], ["Zr", 0.3527, 0.8721, 0.7082], ["O", 0.036, 0.5725, 0.7555], ["O", 0.3385, 0.3128, 0.8396], ["Zr", 0.2258, 0.4119, 0.827], ["O", 0.8321, 0.7463, 0.9073], ["Ta", 0.8439, 0.5036, 0.8531], ["Ta", 0.5093, 0.0609, 0.8751], ["O", 0.8258, 0.1457, 0.6829], ["O", 0.0912, 0.4369, 0.7984], ["O", 0.83, 0.943, 0.8483], ["O", 0.3273, 0.1738, 0.6786], ["Ta", 0.855, 0.1573, 0.8541], ["O", 0.1767, 0.2341, 0.9002], ["Zr", 0.5815, 0.6611, 0.7911], ["Zr", 0.2657, 0.9481, 0.8143], ["O", 0.518, 0.0171, 0.6818], ["O", 0.3267, 0.1427, 0.7902], ["O", 0.6442, 0.1559, 0.9069], ["Zr", 0.7078, 0.55, 0.9306], ["O", 0.0129, 0.3835, 0.9142], ["O", 0.1395, 0.6783, 0.9137], ["Zr", 0.5102, 0.3141, 0.8147], ["O", 0.8734, 0.1203, 0.8965], ["O", 0.3334, 0.1633, 0.9594], ["Zr", 0.9219, 0.6578, 0.7771], ["O", 0.835, 0.6662, 0.8517], ["O", 0.7927, 0.3592, 0.7369], ["Zr", 0.9499, 0.9215, 0.817], ["O", 0.5914, 0.8097, 0.8987], ["Ta", 0.4236, 0.124, 0.756], ["O", 0.8, 0.1376, 0.7518], ["Zr", 0.6283, 0.0359, 0.7862], ["O", 0.844, 0.3128, 0.8677], ["O", 0.5792, 0.4766, 0.7889], ["O", 0.8054, 0.4735, 0.9017], ["Ta", 0.9775, 0.1234, 0.7487], ["O", 0.6164, 0.6859, 0.7349], ["O", 0.279, 0.8172, 0.8425], ["O", 0.4658, 0.9857, 0.9596], ["O", 0.3842, 0.8959, 0.8943], ["O", 0.0701, 0.8293, 0.7955], ["Ta", 0.8062, 0.3085, 0.9216], ["O", 0.9338, 0.9144, 0.6791], ["O", 0.706, 0.337, 0.682], ["Zr", 0.2107, 0.5282, 0.7586], ["O", 0.2041, 0.8306, 0.6802], ["O", 0.0444, 0.2408, 0.8435], ["O", 0.3615, 0.7125, 0.7355], ["O", 0.0446, 0.5896, 0.8603], ["Zr", 0.7004, 0.1751, 0.7083], ["Ta", 0.4615, 0.6342, 0.7083], ["Zr", 0.8959, 0.3479, 0.7765], ["O", 0.624, 0.8039, 0.9583], ["O", 0.7984, 0.6324, 0.6798], ["O", 0.6453, 0.7791, 0.6824], ["O", 0.5938, 0.223, 0.7848], ["O", 0.8657, 0.4917, 0.8067], ["O", 0.8448, 0.212, 0.9551], ["Ta", 0.8029, 0.788, 0.7062], ["O", 0.5331, 0.5301, 0.9568], ["Ta", 0.2316, 0.6885, 0.8744], ["Ta", 0.2999, 0.2894, 0.7046], ["O", 0.8709, 0.6821, 0.7335], ["O", 0.1522, 0.9707, 0.9051], ["Zr", 0.3357, 0.017, 0.9357], ["O", 0.4152, 0.9542, 0.789], ["O", 0.3193, 0.6059, 0.907], ["O", 0.8645, 0.9398, 0.7343], ["O", 0.8501, 0.6799, 0.9611], ["Ta", 0.5007, 0.6755, 0.9294], ["Zr", 0.0275, 0.1991, 0.9282], ["O", 0.0241, 0.5377, 0.9637], ["O", 0.3372, 0.6496, 0.9609], ["Zr", 0.6963, 0.7459, 0.8712], ["O", 0.1305, 0.0019, 0.8416], ["O", 0.6483, 0.3718, 0.8484], ["O", 0.2789, 0.9626, 0.737], ["O", 0.4181, 0.1588, 0.8982], ["O", 0.2749, 0.5669, 0.8528], ["O", 0.6324, 0.0408, 0.8484], ["O", 0.4413, 0.2706, 0.7321], ["O", 0.9918, 0.0198, 0.9553], ["O", 0.3724, 0.699, 0.6796], ["Zr", 1.0, 0.8577, 0.9337], ["Zr", 0.2567, 0.1496, 0.8734], ["O", 0.1475, 0.1626, 0.7303], ["O", 0.0462, 0.3283, 0.7473], ["O", 0.1771, 0.3131, 0.6792], ["O", 0.6288, 0.8643, 0.787], ["O", 0.0098, 0.5206, 0.681], ["Ta", 0.1574, 0.5428, 0.9375], ["O", 0.5713, 0.5747, 0.9026], ["O", 0.7106, 0.3678, 0.9534], ["O", 0.0015, 0.0813, 0.788]]}, "structure_after_r2scan": {"lattice_angstrom": [[9.567, 5.524, 0.0], [-9.567, 5.524, 0.0], [0.0, 0.0, 43.882]], "sites_fractional": [["Ga", 0.0026, 0.4979, 0.6398], ["Ga", 0.1687, 0.8283, 0.6391], ["Ga", 0.992, 0.9855, 0.6402], ["Ga", 0.1636, 0.3261, 0.6375], ["Ga", 0.3345, 0.6655, 0.6379], ["Ga", 0.3309, 0.1607, 0.6368], ["Ga", 0.4959, 0.4938, 0.6397], ["Ga", 0.6624, 0.8252, 0.6399], ["Ga", 0.5012, 0.9991, 0.6386], ["Ga", 0.6704, 0.3311, 0.64], ["Ga", 0.8307, 0.6587, 0.6382], ["Ga", 0.8334, 0.1609, 0.6409], ["N", 0.1677, 0.6619, 0.6241], ["N", 0.3341, 0.9962, 0.6239], ["N", 0.1586, 0.1544, 0.6244], ["N", 0.3321, 0.4964, 0.6243], ["N", 0.5023, 0.8328, 0.6243], ["N", 0.5023, 0.3313, 0.6253], ["N", 0.6632, 0.66, 0.6248], ["N", 0.8293, 0.9927, 0.6256], ["N", 0.6688, 0.1647, 0.6249], ["N", 0.8349, 0.4956, 0.6243], ["N", 0.0, 0.8248, 0.6247], ["N", 0.9973, 0.3285, 0.6253], ["Ga", 0.1665, 0.6659, 0.5801], ["Ga", 0.3335, 0.9992, 0.5799], ["Ga", 0.1648, 0.1644, 0.5801], ["Ga", 0.3335, 0.4999, 0.5801], ["Ga", 0.5009, 0.8338, 0.5801], ["Ga", 0.5014, 0.3339, 0.5805], ["Ga", 0.666, 0.6659, 0.5803], ["Ga", 0.8328, 0.9993, 0.5808], ["Ga", 0.6673, 0.1667, 0.5806], ["Ga", 0.8337, 0.4993, 0.5802], ["Ga", 0.0004, 0.8325, 0.5804], ["Ga", 0.999, 0.3328, 0.5807], ["N", 0.0, 0.5, 0.5656], ["N", 0.1667, 0.8333, 0.5656], ["N", 0.0, 0.0, 0.5656], ["N", 0.1667, 0.3333, 0.5656], ["N", 0.3333, 0.6667, 0.5656], ["N", 0.3333, 0.1667, 0.5656], ["N", 0.5, 0.5, 0.5656], ["N", 0.6667, 0.8333, 0.5656], ["N", 0.5, 0.0, 0.5656], ["N", 0.6667, 0.3333, 0.5656], ["N", 0.8333, 0.6667, 0.5656], ["N", 0.8333, 0.1667, 0.5656], ["Ga", 0.0, 0.5, 0.521], ["Ga", 0.1667, 0.8333, 0.521], ["Ga", 0.0, 0.0, 0.521], ["Ga", 0.1667, 0.3333, 0.521], ["Ga", 0.3333, 0.6667, 0.521], ["Ga", 0.3333, 0.1667, 0.521], ["Ga", 0.5, 0.5, 0.521], ["Ga", 0.6667, 0.8333, 0.521], ["Ga", 0.5, 0.0, 0.521], ["Ga", 0.6667, 0.3333, 0.521], ["Ga", 0.8333, 0.6667, 0.521], ["Ga", 0.8333, 0.1667, 0.521], ["N", 0.1667, 0.6667, 0.5064], ["N", 0.3333, 1.0, 0.5064], ["N", 0.1667, 0.1667, 0.5064], ["N", 0.3333, 0.5, 0.5064], ["N", 0.5, 0.8333, 0.5064], ["N", 0.5, 0.3333, 0.5064], ["N", 0.6667, 0.6667, 0.5064], ["N", 0.8333, 1.0, 0.5064], ["N", 0.6667, 0.1667, 0.5064], ["N", 0.8333, 0.5, 0.5064], ["N", 0.0, 0.8333, 0.5064], ["N", 1.0, 0.3333, 0.5064], ["Ga", 0.1667, 0.6667, 0.4618], ["Ga", 0.3333, 1.0, 0.4618], ["Ga", 0.1667, 0.1667, 0.4618], ["Ga", 0.3333, 0.5, 0.4618], ["Ga", 0.5, 0.8333, 0.4618], ["Ga", 0.5, 0.3333, 0.4618], ["Ga", 0.6667, 0.6667, 0.4618], ["Ga", 0.8333, 1.0, 0.4618], ["Ga", 0.6667, 0.1667, 0.4618], ["Ga", 0.8333, 0.5, 0.4618], ["Ga", 0.0, 0.8333, 0.4618], ["Ga", 1.0, 0.3333, 0.4618], ["N", 0.0, 0.5, 0.4472], ["N", 0.1667, 0.8333, 0.4472], ["N", 0.0, 0.0, 0.4472], ["N", 0.1667, 0.3333, 0.4472], ["N", 0.3333, 0.6667, 0.4472], ["N", 0.3333, 0.1667, 0.4472], ["N", 0.5, 0.5, 0.4472], ["N", 0.6667, 0.8333, 0.4472], ["N", 0.5, 0.0, 0.4472], ["N", 0.6667, 0.3333, 0.4472], ["N", 0.8333, 0.6667, 0.4472], ["N", 0.8333, 0.1667, 0.4472], ["Ga", 0.0, 0.5, 0.4026], ["Ga", 0.1667, 0.8333, 0.4026], ["Ga", 0.0, 0.0, 0.4026], ["Ga", 0.1667, 0.3333, 0.4026], ["Ga", 0.3333, 0.6667, 0.4026], ["Ga", 0.3333, 0.1667, 0.4026], ["Ga", 0.5, 0.5, 0.4026], ["Ga", 0.6667, 0.8333, 0.4026], ["Ga", 0.5, 0.0, 0.4026], ["Ga", 0.6667, 0.3333, 0.4026], ["Ga", 0.8333, 0.6667, 0.4026], ["Ga", 0.8333, 0.1667, 0.4026], ["N", 0.1667, 0.6667, 0.3881], ["N", 0.3333, 1.0, 0.3881], ["N", 0.1667, 0.1667, 0.3881], ["N", 0.3333, 0.5, 0.3881], ["N", 0.5, 0.8333, 0.3881], ["N", 0.5, 0.3333, 0.3881], ["N", 0.6667, 0.6667, 0.3881], ["N", 0.8333, 1.0, 0.3881], ["N", 0.6667, 0.1667, 0.3881], ["N", 0.8333, 0.5, 0.3881], ["N", 0.0, 0.8333, 0.3881], ["N", 1.0, 0.3333, 0.3881], ["H", 0.3333, 1.0, 0.3648], ["H", 0.1667, 0.1667, 0.3648], ["H", 0.3333, 0.5, 0.3648], ["H", 0.5, 0.8333, 0.3648], ["H", 0.6667, 0.6667, 0.3648], ["H", 0.6667, 0.1667, 0.3648], ["H", 0.8333, 0.5, 0.3648], ["H", 0.0, 0.8333, 0.3648], ["H", 1.0, 0.3333, 0.3648], ["Ga", 0.9989, 0.5043, 0.0031], ["Ga", 0.1689, 0.8407, 0.0009], ["Ga", 0.0002, 0.0072, 0.999], ["Ga", 0.1688, 0.3413, 0.9997], ["Ga", 0.3378, 0.6724, 0.0026], ["Ga", 0.3343, 0.171, 0.9998], ["Ga", 0.505, 0.5066, 0.9985], ["Ga", 0.6623, 0.8337, 0.9988], ["Ga", 0.4984, 0.0035, 0.0004], ["Ga", 0.6689, 0.3395, 0.9998], ["Ga", 0.8357, 0.672, 0.0024], ["Ga", 0.834, 0.173, 0.9995], ["N", 0.1686, 0.6724, 0.0149], ["N", 0.3332, 0.0049, 0.0161], ["N", 0.1657, 0.1726, 0.0137], ["N", 0.3375, 0.5031, 0.0146], ["N", 0.5017, 0.8389, 0.0155], ["N", 0.503, 0.3394, 0.0137], ["N", 0.6686, 0.6719, 0.015], ["N", 0.831, 0.0032, 0.0127], ["N", 0.6681, 0.1725, 0.0139], ["N", 0.8331, 0.5041, 0.0159], ["N", 0.0016, 0.842, 0.0148], ["N", 0.0009, 0.337, 0.0153], ["Ga", 0.1673, 0.6681, 0.0595], ["Ga", 0.3335, 0.0007, 0.0595], ["Ga", 0.1665, 0.1673, 0.0586], ["Ga", 0.3342, 0.4996, 0.0591], ["Ga", 0.5009, 0.8346, 0.0594], ["Ga", 0.5005, 0.3344, 0.0585], ["Ga", 0.6662, 0.6672, 0.0591], ["Ga", 0.8327, 1.0, 0.0582], ["Ga", 0.6668, 0.1675, 0.0587], ["Ga", 0.8326, 0.5001, 0.0599], ["Ga", 0.0005, 0.835, 0.0592], ["Ga", 0.0002, 0.3331, 0.0594], ["N", 0.0, 0.5, 0.0738], ["N", 0.1667, 0.8333, 0.0738], ["N", 0.0, 0.0, 0.0738], ["N", 0.1667, 0.3333, 0.0738], ["N", 0.3333, 0.6667, 0.0738], ["N", 0.3333, 0.1667, 0.0738], ["N", 0.5, 0.5, 0.0738], ["N", 0.6667, 0.8333, 0.0738], ["N", 0.5, 0.0, 0.0738], ["N", 0.6667, 0.3333, 0.0738], ["N", 0.8333, 0.6667, 0.0738], ["N", 0.8333, 0.1667, 0.0738], ["Ga", 0.0, 0.5, 0.1184], ["Ga", 0.1667, 0.8333, 0.1184], ["Ga", 0.0, 0.0, 0.1184], ["Ga", 0.1667, 0.3333, 0.1184], ["Ga", 0.3333, 0.6667, 0.1184], ["Ga", 0.3333, 0.1667, 0.1184], ["Ga", 0.5, 0.5, 0.1184], ["Ga", 0.6667, 0.8333, 0.1184], ["Ga", 0.5, 0.0, 0.1184], ["Ga", 0.6667, 0.3333, 0.1184], ["Ga", 0.8333, 0.6667, 0.1184], ["Ga", 0.8333, 0.1667, 0.1184], ["N", 0.1667, 0.6667, 0.133], ["N", 0.3333, 1.0, 0.133], ["N", 0.1667, 0.1667, 0.133], ["N", 0.3333, 0.5, 0.133], ["N", 0.5, 0.8333, 0.133], ["N", 0.5, 0.3333, 0.133], ["N", 0.6667, 0.6667, 0.133], ["N", 0.8333, 1.0, 0.133], ["N", 0.6667, 0.1667, 0.133], ["N", 0.8333, 0.5, 0.133], ["N", 0.0, 0.8333, 0.133], ["N", 1.0, 0.3333, 0.133], ["Ga", 0.1667, 0.6667, 0.1776], ["Ga", 0.3333, 1.0, 0.1776], ["Ga", 0.1667, 0.1667, 0.1776], ["Ga", 0.3333, 0.5, 0.1776], ["Ga", 0.5, 0.8333, 0.1776], ["Ga", 0.5, 0.3333, 0.1776], ["Ga", 0.6667, 0.6667, 0.1776], ["Ga", 0.8333, 1.0, 0.1776], ["Ga", 0.6667, 0.1667, 0.1776], ["Ga", 0.8333, 0.5, 0.1776], ["Ga", 0.0, 0.8333, 0.1776], ["Ga", 1.0, 0.3333, 0.1776], ["N", 0.0, 0.5, 0.1921], ["N", 0.1667, 0.8333, 0.1921], ["N", 0.0, 0.0, 0.1921], ["N", 0.1667, 0.3333, 0.1921], ["N", 0.3333, 0.6667, 0.1921], ["N", 0.3333, 0.1667, 0.1921], ["N", 0.5, 0.5, 0.1921], ["N", 0.6667, 0.8333, 0.1921], ["N", 0.5, 0.0, 0.1921], ["N", 0.6667, 0.3333, 0.1921], ["N", 0.8333, 0.6667, 0.1921], ["N", 0.8333, 0.1667, 0.1921], ["Ga", 0.0, 0.5, 0.2367], ["Ga", 0.1667, 0.8333, 0.2367], ["Ga", 0.0, 0.0, 0.2367], ["Ga", 0.1667, 0.3333, 0.2367], ["Ga", 0.3333, 0.6667, 0.2367], ["Ga", 0.3333, 0.1667, 0.2367], ["Ga", 0.5, 0.5, 0.2367], ["Ga", 0.6667, 0.8333, 0.2367], ["Ga", 0.5, 0.0, 0.2367], ["Ga", 0.6667, 0.3333, 0.2367], ["Ga", 0.8333, 0.6667, 0.2367], ["Ga", 0.8333, 0.1667, 0.2367], ["N", 0.1667, 0.6667, 0.2513], ["N", 0.3333, 1.0, 0.2513], ["N", 0.1667, 0.1667, 0.2513], ["N", 0.3333, 0.5, 0.2513], ["N", 0.5, 0.8333, 0.2513], ["N", 0.5, 0.3333, 0.2513], ["N", 0.6667, 0.6667, 0.2513], ["N", 0.8333, 1.0, 0.2513], ["N", 0.6667, 0.1667, 0.2513], ["N", 0.8333, 0.5, 0.2513], ["N", 0.0, 0.8333, 0.2513], ["N", 1.0, 0.3333, 0.2513], ["H", 0.3333, 1.0, 0.2746], ["H", 0.1667, 0.1667, 0.2746], ["H", 0.3333, 0.5, 0.2746], ["H", 0.5, 0.8333, 0.2746], ["H", 0.6667, 0.6667, 0.2746], ["H", 0.6667, 0.1667, 0.2746], ["H", 0.8333, 0.5, 0.2746], ["H", 0.0, 0.8333, 0.2746], ["H", 1.0, 0.3333, 0.2746], ["O", 0.8007, 0.1643, 0.8053], ["O", 0.1545, 0.3626, 0.9576], ["O", 0.313, 0.4562, 0.7288], ["Zr", 0.8673, 0.513, 0.7078], ["O", 0.5541, 0.6571, 0.836], ["O", 0.8051, 0.7532, 0.7948], ["O", 0.5262, 0.0348, 0.7378], ["O", 0.1608, 0.8594, 0.9592], ["O", 0.4573, 0.4796, 0.6826], ["O", 0.3997, 0.0907, 0.8452], ["O", 0.3391, 0.5197, 0.7893], ["Zr", 0.3447, 0.8634, 0.7078], ["O", 0.0178, 0.5601, 0.7548], ["O", 0.3362, 0.3025, 0.8389], ["Zr", 0.2062, 0.3782, 0.8239], ["O", 0.8348, 0.7448, 0.9061], ["Ta", 0.8281, 0.4754, 0.853], ["Ta", 0.5329, 0.098, 0.8764], ["O", 0.821, 0.1424, 0.6829], ["O", 0.0754, 0.4174, 0.7967], ["O", 0.8196, 0.9244, 0.8454], ["O", 0.332, 0.1758, 0.678], ["Ta", 0.8502, 0.1413, 0.852], ["O", 0.1756, 0.2356, 0.8992], ["Zr", 0.5696, 0.648, 0.792], ["Zr", 0.259, 0.9276, 0.8178], ["O", 0.5105, 0.0096, 0.681], ["O", 0.3122, 0.1239, 0.7921], ["O", 0.6791, 0.1892, 0.9077], ["Zr", 0.7081, 0.551, 0.9291], ["O", 0.0082, 0.3758, 0.9136], ["O", 0.1385, 0.6694, 0.9127], ["Zr", 0.5032, 0.2947, 0.8157], ["O", 0.8837, 0.108, 0.8931], ["O", 0.3323, 0.1659, 0.9591], ["Zr", 0.9058, 0.6524, 0.7793], ["O", 0.7786, 0.6115, 0.8531], ["O", 0.7767, 0.3476, 0.7368], ["Zr", 0.9624, 0.9424, 0.8152], ["O", 0.5879, 0.8022, 0.8981], ["Ta", 0.4017, 0.1064, 0.7568], ["O", 0.7835, 0.1254, 0.7482], ["Zr", 0.6146, 0.0199, 0.7823], ["O", 0.8767, 0.3176, 0.8579], ["O", 0.5818, 0.4693, 0.7932], ["O", 0.8095, 0.4685, 0.9024], ["Ta", 0.9651, 0.1171, 0.7435], ["O", 0.6064, 0.6722, 0.7347], ["O", 0.2926, 0.8005, 0.8454], ["O", 0.4764, 0.0003, 0.96], ["O", 0.4157, 0.9405, 0.8974], ["O", 0.0647, 0.8208, 0.7969], ["Ta", 0.8184, 0.3275, 0.9304], ["O", 0.9256, 0.9057, 0.6789], ["O", 0.7035, 0.3341, 0.6819], ["Zr", 0.1953, 0.5157, 0.7577], ["O", 0.1992, 0.8272, 0.6797], ["O", 0.033, 0.1865, 0.8359], ["O", 0.3506, 0.7016, 0.7354], ["O", 0.0292, 0.5975, 0.858], ["Zr", 0.6884, 0.1671, 0.7073], ["Ta", 0.453, 0.6259, 0.7085], ["Zr", 0.8792, 0.3334, 0.7759], ["O", 0.6217, 0.8019, 0.958], ["O", 0.7983, 0.6252, 0.6802], ["O", 0.6377, 0.7703, 0.6823], ["O", 0.5788, 0.2065, 0.7843], ["O", 0.8484, 0.4756, 0.8067], ["O", 0.8487, 0.2036, 0.9572], ["Ta", 0.7947, 0.7777, 0.7061], ["O", 0.5336, 0.5306, 0.9565], ["Ta", 0.2084, 0.6551, 0.8725], ["Ta", 0.2941, 0.2848, 0.7036], ["O", 0.8619, 0.6758, 0.7349], ["O", 0.1575, 0.9713, 0.9051], ["Zr", 0.3425, 0.0219, 0.9351], ["O", 0.4006, 0.94, 0.789], ["O", 0.3131, 0.5918, 0.9064], ["O", 0.8462, 0.9276, 0.7334], ["O", 0.8505, 0.6803, 0.9604], ["Ta", 0.4999, 0.6729, 0.929], ["Zr", 0.0232, 0.1916, 0.9267], ["O", 0.9997, 0.5091, 0.9608], ["O", 0.3324, 0.6507, 0.9605], ["Zr", 0.6895, 0.7366, 0.8691], ["O", 0.1264, 0.989, 0.8427], ["O", 0.6354, 0.3151, 0.8512], ["O", 0.2628, 0.9477, 0.7367], ["O", 0.4267, 0.1818, 0.8995], ["O", 0.2185, 0.5079, 0.8541], ["O", 0.6412, 0.0447, 0.852], ["O", 0.4202, 0.2573, 0.7343], ["O", 0.9928, 0.0154, 0.9548], ["O", 0.3682, 0.6955, 0.6794], ["Zr", 0.002, 0.8545, 0.933], ["Zr", 0.2561, 0.1457, 0.8741], ["O", 0.1315, 0.1482, 0.7252], ["O", 0.0315, 0.3214, 0.7445], ["O", 0.173, 0.3107, 0.6782], ["O", 0.6073, 0.8453, 0.7846], ["O", 0.0054, 0.515, 0.6815], ["Ta", 0.1589, 0.5356, 0.9374], ["O", 0.5692, 0.5706, 0.9023], ["O", 0.7055, 0.3745, 0.957], ["O", 0.006, 0.083, 0.7816]]}, "definitions": "The barrier for holes is the channel's valence edge less the insulator's, and that for electrons is the insulator's conduction edge less the channel's. By our own rule, the glass's valence edge passes over one filled level for every 20 anions, which in oxides usually puts it 0.2 to 0.7 eV under the highest, and with nitrogen can put it further. Its conduction edge passes over up to as many empty levels that are spread over fewer than ten atoms.", "run_times": ["r²SCAN and HSE06 on the channel's crystal (4 atoms): 11 s on 16 vCPUs (Intel Xeon).", "melt, quench and vibrations of the glass with PET-MAD, 6 runs (96 atoms): 2,016 to 2,925 s each on 4 vCPUs (AMD EPYC).", "r²SCAN relaxation of the glass in the DFT code, 6 runs (96 atoms): 234 to 653 s each on 16 vCPUs (AMD EPYC, Intel Xeon).", "levels of the glass in the DFT code, once with HSE06 and twice with dielectric-dependent PBE0, 6 runs (96 atoms): 194 to 673 s each on 16 vCPUs (AMD EPYC, Intel Xeon).", "melt and quench of the insulator on the channel with PET-MAD, 10 runs (273 atoms): 609 to 1,527 s each on 16 vCPUs (AMD EPYC, Intel Xeon).", "r²SCAN relaxation of the stack in the DFT code, 10 runs (363 atoms): 343 to 1,102 s each on 16 vCPUs (AMD EPYC, Intel Xeon)."]}